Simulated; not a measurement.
{"formula": "LiAlO2", "space_group": "P4_12_12", "property": "sound speeds, the Debye temperature, and rough estimates of the thermal conductivity", "method": {"name": "Christoffel's equation for sound, starting from the crystal as relaxed in r²SCAN+D4", "program": "dft", "run_in": "r²SCAN+D4", "by_quantity": ["Debye temperature, longitudinal speed of sound, transverse speed of sound: r²SCAN+D4, from the elastic constants"], "in_general": "The elastic constants, from strained cells in the ground state's own method, give the speeds and the Debye temperature. Cahill's model gives the conductivity of a glass, and Slack's formula a rough one for the crystal, with no scattering calculated and the anharmonicity guessed from Poisson's ratio. In our test on 51 measured crystals, with r²SCAN's elastic constants, Slack's was typically off by a factor of 2.6, either way. The ground state's own program gives the stresses. Our own scripts fit the elastic constants to them, and apply the published formulas."}, "values": {"longitudinal_sound_speed_of_a_polycrystal_in_km/s": 8.12, "shear_sound_speed_of_a_polycrystal_in_km/s": 4.52, "Debye_mean_of_the_sound_speeds_in_km/s": 5.01, "highest_sound_speed_in_any_direction_in_km/s": 8.53, "lowest_sound_speed_in_any_direction_in_km/s": 3.58, "acoustic_impedance_of_a_polycrystal_in_MRayl": 21.6, "Debye_temperature_from_the_elastic_constants_in_K": 685, "least_lattice_thermal_conductivity_at_300_K_by_Cahill's_model_in_W/(m_K)": 1.48, "lattice_thermal_conductivity_at_300_K_by_Slack's_formula_in_W/(m_K)": 7.2}, "structure": {"cell": {"a": 5.143, "c": 6.227}, "sites": [["Li", "4a", 0.1864, 0.1864, 0], ["Al", "4a", 0.8249, 0.8249, 0], ["O", "8b", 0.1656, 0.7925, 0.9792]], "relaxed_in": "r²SCAN+D4", "starting_structure": "a measured one from the Crystallography Open Database"}, "notes_on_the_results": {"notes": ["Sound, from the elastic constants by the DFT code's r²SCAN+D4: in a polycrystal 8.12 km/s lengthwise and 4.52 in shear, from a bulk modulus of 103 GPa, a shear modulus of 54.3 GPa and a density of 2.66 g/cm³. Its acoustic impedance is 21.6 MRayl.", "The three waves' speeds in km/s are 7.40, 5.05 and 4.95 along a; 8.34, 4.95 and 4.95 along c. Over all directions they range from 3.58 to 8.53.", "Debye temperature: 685 K, from a mean speed of 5.01 km/s, which is over the single crystal's directions and weights the slowest waves most.", "Cahill's model gives 1.48 W/(m K) at 300 K for the conductivity that its lattice would have as a glass, which is roughly the least that it could have.", "Slack's formula gives 7.2 W/(m K) at 300 K, for 16 atoms in the primitive cell and a Grüneisen parameter of 1.63, which is only guessed from Poisson's ratio, 0.28. No scattering of phonons was calculated.", "A scan of these strained cells with the program dftd4 found no sharp step in D4."]}, "run_times": {"this_calculation": ["r²SCAN+D4 relaxation in a fixed cell for the elastic constants, 4 runs (16 atoms, 108 k-points): from 12 s to 79 s (both of those: 5 steps) on 16 vCPUs, summing to 2.0 min.", "r²SCAN+D4 relaxation in a fixed cell for the elastic constants (16 atoms, 108 k-points, 1 step): 10 s on 4 vCPUs (AMD EPYC).", "dftd4, D4 dispersion coefficients under strain (16 atoms): 1 s on 4 vCPUs (Intel Xeon).", "Together these used 34 vCPU-minutes."]}}